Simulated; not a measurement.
{"material": "amorphous Co₅₂Fe₃₆B₁₂", "nominal_atomic_percent": {"B": 12.0, "Co": 52.0, "Fe": 36.0}, "how_its_cells_were_made": "The learned potential PET-OMat-S 1.0 cooled 4 melts of about 100 atoms (starting temperature 2600 to 2800 K) at 74 to 210 K/ps, with its pressure corrected to DFT's, to 45% of their starting temperature, and then to 300 K in a few ps. VASP, in r²SCAN at one k-point, with collinear spin from a ferromagnetic start, then relaxed each glass's atoms and volume at 0 K. So fast a quench leaves more disorder than a real glass has, and the composition may really crystallise or unmix.", "cell": "Number 3 of 4. One cell's values scatter about the glass's.", "atoms_in_the_cell": {"B": 12, "Co": 52, "Fe": 36}, "structure": {"method": "A learned potential's quench, relaxed in r²SCAN by VASP.", "cubic_cell_side_angstrom": 10.233, "positions_angstrom": {"B": [[8.17, 1.73, 9.42], [7.74, 4.18, 2.73], [2.78, 4.35, 8.0], [6.98, 6.89, 0.48], [9.6, 9.2, 2.82], [4.71, 0.24, 5.9], [1.99, 9.3, 7.45], [8.51, 7.15, 7.69], [3.72, 5.77, 8.94], [8.61, 0.52, 6.58], [9.96, 5.01, 4.71], [7.43, 1.58, 7.79]], "Co": [[3.42, 0.22, 10.01], [0.0, 8.2, 4.54], [1.34, 3.84, 4.35], [5.23, 10.05, 1.45], [4.63, 8.44, 9.72], [7.14, 1.23, 0.97], [3.07, 4.29, 10.21], [7.72, 4.94, 4.68], [2.06, 2.16, 0.33], [8.68, 7.54, 1.86], [4.12, 9.87, 7.76], [3.38, 3.33, 2.2], [7.03, 6.61, 6.3], [0.13, 1.64, 4.99], [10.0, 1.61, 0.03], [8.51, 7.46, 9.61], [7.74, 2.05, 5.64], [5.1, 6.6, 7.78], [4.62, 2.25, 0.25], [8.88, 3.68, 9.08], [5.44, 4.8, 6.11], [5.16, 1.75, 2.73], [0.96, 2.47, 2.42], [1.73, 5.96, 8.85], [4.79, 4.12, 8.31], [1.33, 4.99, 6.56], [3.08, 1.01, 2.09], [6.3, 0.1, 4.38], [3.45, 4.88, 4.29], [3.23, 8.91, 1.82], [7.15, 3.67, 7.13], [1.86, 5.38, 2.29], [1.85, 8.57, 10.07], [3.37, 6.31, 6.12], [9.31, 6.31, 5.97], [9.61, 5.42, 2.72], [2.73, 0.72, 6.19], [3.13, 2.29, 8.42], [8.74, 10.18, 4.56], [3.51, 3.48, 6.2], [6.99, 8.93, 0.38], [1.34, 6.31, 4.49], [6.16, 3.63, 1.53], [8.15, 5.23, 0.61], [7.57, 9.72, 2.5], [5.26, 7.43, 1.4], [9.41, 1.01, 2.44], [9.76, 5.67, 8.36], [7.35, 2.09, 3.32], [1.2, 0.04, 1.33], [5.6, 8.43, 3.32], [0.18, 8.4, 8.58]], "Fe": [[0.95, 7.38, 6.75], [1.42, 2.54, 6.66], [1.03, 7.83, 2.3], [5.3, 1.92, 7.47], [3.95, 10.01, 3.98], [0.55, 4.21, 0.73], [2.55, 8.61, 5.5], [4.36, 5.39, 2.16], [9.44, 9.43, 0.58], [6.6, 10.21, 6.71], [5.21, 2.09, 5.13], [1.34, 0.6, 8.74], [0.24, 6.65, 0.36], [8.54, 8.66, 6.4], [3.3, 7.33, 3.52], [6.86, 6.01, 2.48], [5.1, 8.31, 5.86], [0.97, 3.51, 8.75], [8.52, 10.01, 8.61], [5.45, 5.46, 10.23], [8.66, 3.03, 1.27], [5.67, 4.01, 3.77], [9.29, 3.26, 3.8], [6.62, 3.15, 9.49], [2.86, 2.09, 4.25], [7.2, 5.62, 8.54], [9.58, 1.85, 7.72], [5.46, 6.4, 4.44], [0.38, 10.01, 6.44], [6.03, 0.42, 9.25], [2.97, 6.71, 0.64], [6.63, 8.26, 8.21], [7.81, 7.75, 4.18], [1.3, 10.12, 3.75], [9.46, 3.87, 6.44], [3.08, 7.72, 8.11]]}}, "density": {"method": "The volume that VASP's r²SCAN gave after the learned potential's quench.", "known_error": "Against 31 measured amorphous metals it was 3% high on average, and its root-mean-square error in a change was 9%.", "g_per_cm3": 8.06}}